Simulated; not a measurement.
{"formula": "PdCrO4", "space_group": "Cmcm", "property": "refractive index and optical absorption", "method": {"name": "r²SCAN by independent particles, moved to HSE06's gap, without excitons, local fields, phonons or spin–orbit coupling", "program": "dft", "known_error": "We have no test on magnets, and in our tests on 54 other crystals with direct gaps over 1.2 eV, it missed the refractive index measured below the gap by 3% on average."}, "notes": ["The onsets share the error of HSE06's gap. In our one test on a magnet of a 4d or 5d metal HSE06's gap was about 2 eV wider than the measured one, and in 44 magnetic insulators of 3d metals it missed by 0.7 eV on average.", "The remaining notes are on the crystal's structure and ground state.", "r²SCAN can choose the wrong magnetic order, or give one to a crystal that really has none."], "caution": "Some of these results are doubtful; see the notes after them.", "structure": {"cell": {"a": 5.599, "b": 8.401, "c": 6.603}, "sites": [["Pd", "4a", 0, 0, 0], ["Cr", "4c", 0, 0.3565, 0.25], ["O", "8f", 0, 0.2464, 0.0481], ["O", "8g", 0.2502, 0.4703, 0.25]], "relaxed_in": "r²SCAN", "starting_structure": "a calculated one from the Open Quantum Materials Database"}, "values": {"refractive_index_at_long_wavelengths": 2.76, "electronic_permittivity": 7.64, "refractive_index_at_589_nm": 3.96, "refractive_index_at_589_nm_by_polarisation": {"along a": 3.5, "along b": 3.82, "along c": 4.5}, "birefringence_at_long_wavelengths": 0.107, "birefringence_at_589_nm": 1.005, "abbe_number": null, "onset_of_direct_absorption_at_1_per_μm_eV": 2.13, "onset_above_band_gap_eV": 0.26, "onset_of_direct_absorption_at_10_per_μm_eV": 2.16, "direct_absorption_at_589_nm_per_μm": 0, "efficiency_of_an_ideal_solar_cell_0.5_μm_thick_by_direct_absorption_percent": 17.1}, "ground_state": {"method": "r²SCAN", "program": "dft", "energy_above_hull_meV_per_atom": 22, "magnetic_order": "antiferromagnetic"}, "notes_on_the_results": {"notes": ["Every transition is moved up by 1.16 eV, which makes the least direct gap 2.13 eV, as in HSE06. The band gap in HSE06 is 1.87 eV, and without phonons nothing is absorbed between the two.", "The transition across r²SCAN's least direct gap is weak: its Kane energy 2|p|²/m is 0.16 eV, as a mean over polarisations (0.10 along a, 0.14 along b and 0.23 along c). Several states lie at each end, and the Kane energy is summed over those at one end. The first transition at that point whose mean Kane energy is 1 eV or more lies 2.34 eV higher. But absorption is strong just above that gap, so the transition across the least direct gap doesn't describe the edge.", "Up to 9 eV, the mean ε₂, smoothed by 0.1 eV, has 5 peaks, of which the lowest in energy and the most prominent are 9.0 at 2.5 eV, 6.3 at 3.8 eV, 9.1 at 5.0 eV and 4.9 at 7.8 eV.", "The mean index doesn't rise from 656 nm to 486, where it is 3.31 and 2.46, so it has no Abbe number.", "Sunlight (AM1.5G) offers 17.6 mA/cm² above the band gap of 1.87 eV, of which a film 500 nm thick on a mirror, with no reflection at its front, absorbs 11.9 by direct transitions. With only the radiative loss of a perfect absorber with that gap, a film's efficiency would be 17.1%. That is as uncertain as the absorption near the edge.", "The shift exceeds the gap that it corrects, so the strength of the absorption near the edge is uncertain. Where that absorption is strong, the index is uncertain too, even at long wavelengths. In a magnet one shift for all transitions is crude, and those within an ion's own shell, which colour many such crystals, are missing. Its magnetic order, with its orbitals, has less symmetry than the given structure, and so adds to any difference between polarisations. Domains, or warmth, would average that part out.", "The order of its spins splits polarisations that the given structure makes alike, so the spread of the onsets is unsure, and the birefringence may owe something to that order.", "The remaining notes are on the crystal's structure and ground state.", "In its magnetic order, a distortion shifts atoms by up to 0.02 Å, which is averaged out in the structure that is given.", "Without a U, the gap in r²SCAN of a compound with moments on an open d shell can be several times too narrow."]}, "run_times": {"this_property": ["HSE06 single point with band energies (24 atoms, 24 k-points, bands at 6 k-points, spin-polarised): 1.8 min on 16 vCPUs (Intel Xeon).", "r²SCAN single point with independent-particle optics (24 atoms, 144 k-points, 72-point k-mesh for the optics, 221 bands, k·p interpolation between the k-points, spin-polarised): 2.8 min on 16 vCPUs (Intel Xeon).", "r²SCAN single point with independent-particle optics (24 atoms, 144 k-points, 1 k-point for the optics, 71 empty bands, spin-polarised): 65 s on 16 vCPUs (Intel Xeon).", "Together these used 91 vCPU-minutes."]}}